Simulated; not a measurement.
{"formula": "ZnInAsTe", "space_group": "R3m", "property": "electric field gradients and quadrupole couplings", "method": {"name": "r²SCAN+rVV10", "program": "dft", "known_error": "In our tests on 74 crystals, 83 quadrupole couplings of various elements lay typically 10% from the measured ones, and within 25% four times in five, though small ones can be far off."}, "notes": ["The gradients are for atoms at rest. Vzz is the tensor's principal value of largest size. A coupling is the size of eQVzz/h, for the isotope's tabulated quadrupole moment Q (Stone, IAEA, INDC(NDS)-0833, 2021).", "Spin–orbit coupling is left out, which can move the gradients at and beside In and Te. In our tests it moved some heavy elements' by next to nothing, and Bi's in Bi₂Se₃ by over half.", "The remaining notes are on the crystal's structure and ground state.", "Without spin–orbit coupling, a narrow gap in r²SCAN+rVV10 of a compound of Sb, Te, Hg or Tl can be too wide as well as too narrow.", "With spin–orbit coupling a gap in r²SCAN+rVV10 is usually too narrow, so it needn't be nearer the real one than the gap without."], "values": {"sites": {"Zn": {"Vzz_1e21_V_per_m2": -3.15, "asymmetry": 0.0, "isotope": "67Zn", "quadrupole_coupling_size_MHz": 9.28, "highest_NQR_line_MHz": 2.78}, "In": {"Vzz_1e21_V_per_m2": 9.05, "asymmetry": 0.0, "isotope": "115In", "quadrupole_coupling_size_MHz": 169, "highest_NQR_line_MHz": 28.2}, "As": {"Vzz_1e21_V_per_m2": -5.93, "asymmetry": 0.0, "Vzz_axis": "along c (towards a neighbouring Zn)", "isotope": "75As", "quadrupole_coupling_size_MHz": 44.6, "highest_NQR_line_MHz": 22.3}, "Te": {"Vzz_1e21_V_per_m2": 9.71, "asymmetry": 0.0}}}, "structure": {"cell": {"a": 4.302, "c": 21.1}, "sites": [["Zn", "3a", 0, 0, 0], ["In", "3a", 0, 0, 0.4875], ["As", "3a", 0, 0, 0.1148], ["Te", "3a", 0, 0, 0.6226]], "relaxed_in": "r²SCAN+rVV10", "starting_structure": "a calculated one, made by putting other elements into a structure from the Materials Project or the Crystallography Open Database and relaxing it with the learned potential PET-OMat"}, "ground_state": {"method": "r²SCAN+rVV10", "program": "dft", "energy_above_hull_meV_per_atom": 10, "magnetic_order": "none"}, "notes_on_the_results": {"notes": ["By Löwdin's projections, As's p orbital along the axis of Vzz holds 1.46 electrons, and the two across it 1.25 each on average. These counts move charge from anions to cations, so they compare only between sites with like neighbours, and to about 0.03 electron. They can explain a change of tens of percent in a gradient, but no smaller one."]}, "run_times": {"this_property": ["r²SCAN+rVV10 single point with electric field gradients (4 atoms, 392 k-points): 15 s on 4 vCPUs (Intel Xeon).", "r²SCAN+rVV10 single point (4 atoms, 392 k-points): 20 s on 4 vCPUs (AMD EPYC).", "Together these used 2.3 vCPU-minutes."]}}